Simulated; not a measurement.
{"formula": "Pt2NiGe", "space_group": "Fmmm", "property": "surface energy and work function", "of": {"face": "(0 1 0)", "termination": "half a plane of Pt, with Ni at 0.40 Å beneath it as cut"}, "method": {"name": "r²SCAN on a slab", "program": "dft", "known_error": "In our r²SCAN tests, work functions were 0.2 eV too low on average and up to 0.7 (37 faces of 16 crystals), and five elements' mean surface energies within 21% of measurement; compounds' are untested."}, "notes": ["The slab has no spin, so any moment that Ni would take up at the face is left out.", "The surface stress is rough: in our test on one face of a metal, it went from 0.8 to 1.9 N/m with the mesh and the thickness.", "The cut leaves half of one plane on each side, and a face that ends in a whole plane can have very different values.", "The cut breaks 27.7 Pt–Ni (2.72 to 2.74 Å), 13.8 Pt–Ge (2.66 Å) and 13.8 Pt–Pt (2.77 Å) bonds per nm², for the two new faces together.", "The slab is bare and stoichiometric. A learned potential (PET-OMat) chose its cut and starting positions, from which r²SCAN relaxed it. A reconstruction may have been missed, and no other thickness was tried.", "The values leave out spin–orbit coupling."], "values": {"surface_energy_J_per_m2": 1.95, "work_function_eV": 5.12, "tensile_surface_stress_averaged_over_directions_N_per_m": 0.2, "outer_atoms_move_out_from_slab_middle_A": {"Pt": -0.31}}, "structure": {"cell": {"a": 7.366, "b": 7.679, "c": 7.848}, "sites": [["Pt", "8f", 0.25, 0.25, 0.25], ["Pt", "8g", 0.1964, 0, 0], ["Ni", "8h", 0, 0.3025, 0], ["Ge", "8i", 0, 0, 0.2661]], "relaxed_in": "r²SCAN", "starting_structure": "a calculated one from the Materials Project", "slab": {"atoms": 48, "thickness_A": 11.5, "surface_cell": {"a": 7.37, "b": 7.85, "gamma": 90.0}}}, "ground_state": {"method": "r²SCAN", "program": "dft", "energy_above_hull_meV_per_atom": 16, "magnetic_order": "none"}, "notes_on_the_results": {"notes": ["Another cut of this face gives 1.96 J/m², as the mean of its two sides."]}, "run_times": {"this_property": ["The learned potential PET-OMat, first guess at the structure, which DFT may not use (8 atoms): 12 s on 4 vCPUs (AMD EPYC).", "The learned potential PET-OMat, screening and relaxations of candidate slabs, 3 runs (at most 112 atoms): from 44 s (1 face) to 3.0 min (12 faces) on 16 vCPUs, summing to 4.6 min.", "r²SCAN relaxation in a fixed cell, 6 runs (cell with vacuum): from 23 s (24 atoms, 49 k-points, 4 steps) to 45 s (48 atoms, 25 k-points, 5 steps) on 16 vCPUs, summing to 3.6 min.", "r²SCAN single point, 3 runs: from 97 s (8 atoms, 1,815 k-points) to 2.8 min (24 atoms, 121 k-points, cell with vacuum) on 4 vCPUs (AMD EPYC), summing to 6.6 min.", "r²SCAN single point, 8 runs: from 22 s (8 atoms, 2,057 k-points) to 89 s (48 atoms, 64 k-points, cell with vacuum) on 16 vCPUs (AMD EPYC), summing to 5.6 min.", "Together these used 4.1 vCPU-hours.", "These runs were for 6 cuts of its faces together."]}}